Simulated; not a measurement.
{"formula": "Sc6CSe3S2", "space_group": "C2/m", "property": "optical response and colour of a metal", "method": {"name": "r²SCAN", "program": "dft", "known_error": "In our tests on 21 metals, its reflectance near 633 nm missed the measured one by 4 percentage points in the median, but by 19 to 28 in copper, TiN and AuAl₂, and in an earlier test by 38 in VN."}, "notes": ["The spectrum is that of independent particles, without local fields or spin–orbit coupling. The free electrons' damping isn't calculated, but taken as 0.1 eV. The transitions between bands are smeared by 0.1 eV, and their lifetimes, which would smooth peaks and dips, are left out.", "A reflectance is a flat surface's at normal incidence, and the colour is that of its mirror reflection in daylight. They and ε are means over polarisations. The film is free-standing and has that mean ε, and the sunlight is AM1.5G. The sphere is far smaller than the wavelength, and a value for a range is a mean over photon energy. The dip is the lowest clear local minimum from 390 to 750 nm, and its place is only rough.", "The lowest plasmon is taken as the first energy at which ε₁ rises through zero with an ε₂ under 2, or under 5 if that zero is sharp. The strongest peak of energy loss can lie far higher. Over 8 eV ε₁ often grazes zero, so the plasmon can be many eV wide, and another zero could have counted. Its energy hasn't been tested against measurement."], "structure": {"cell": {"a": 6.407, "b": 11.086, "c": 6.509, "beta": 109.05}, "sites": [["Sc", "4i", 0.2279, 0, 0.7845], ["Sc", "8j", 0.2205, 0.1502, 0.2115], ["C", "2a", 0, 0, 0], ["Se", "2d", 0, 0.5, 0.5], ["Se", "4h", 0, 0.1726, 0.5], ["S", "4g", 0, 0.3341, 0]], "relaxed_in": "r²SCAN", "starting_structure": "a calculated one from the Alexandria database"}, "values": {"unscreened_plasma_energy_of_free_electrons_eV": 3.53, "least_unscreened_plasma_energy_over_polarisations_eV": 2.78, "polarisation_of_plasmon_and_onset": "in the direction in which the crystal conducts best", "lowest_plasmon_eV": 19.05, "interband_onset_eV": null, "reflectance_percent": {"450 nm": 23, "550 nm": 19, "633 nm": 27, "650 nm": 30}, "permittivity_at_633_nm": {"ε1": 1.0, "ε2": 5.4}, "dip_in_reflectance": {"wavelength_nm": 530, "reflectance_percent": 18}, "interband_ε2": {"0.5 eV": 18, "0.75 eV": 9.5, "1 eV": 11, "1.25 eV": 7.9, "1.5 eV": 8.7, "2 eV": 4.9, "3 eV": 4.8, "5 eV": 9.4}, "colour_CIELAB": {"L*": 53, "a*": 11, "b*": -4, "C*": 11}, "sunlight_absorbed_by_an_opaque_piece_percent": 59, "daylight_through_a_10_nm_film_percent": 66, "width_of_hyperbolic_range_eV": 0.29, "absorption_of_a_small_sphere_in_water_um2_per_um3": {"400 to 700 nm": 16, "700 to 1350 nm": 15}, "mean_interband_ε2_from_800_to_2500_nm": 10}, "ground_state": {"method": "r²SCAN", "program": "dft", "energy_above_hull_meV_per_atom": 0, "magnetic_order": "none"}, "notes_on_the_results": {"notes": ["The free electrons' plasma energy is 3.53 eV (3.9 along a, 3.8 along b and 2.8 perpendicular to the ab plane). The plasmon is given for light polarised in the direction in which the crystal conducts best. That polarisation's ε₁ first rises through zero at 1.87 eV, but with an ε₂ of 3.6 that is too damped to count as a plasmon. With such a loss a zero counts only if its width is under a fifth of its energy, and this one's width is 0.88 eV. The lowest zero that is sharp, or has little loss, is the plasmon at 19.05 eV.", "Up to 8 eV, the mean ε₂ of the transitions between bands has a local peak of 9.6 at 5.1 eV. For light polarised in the direction in which the crystal conducts best, the ε₂ of the transitions between bands is already over 1 at 0.3 eV, the lowest energy that is looked at, so no onset is given. A clear window, in which it stays under 1 just above the plasmon, is looked for only where the plasmon lies under 5 eV.", "At 633 nm, by axis, ε is 0.60 + 3.7i along b, 0.63 + 3.7i at 14° from a and 1.8 + 8.7i at 33° from c. Depending on the polarisation, the reflectance runs from 21 to 37%, a contrast of 16 points.", "Between 0.5 and 5 eV, a small sphere of it in water absorbs with its most prominent peak at 1.72 eV, where its cross-section for each volume is 26 μm² per μm³ and ε is −1.3 + 4.2i for the polarisation that absorbs most. By 5 eV that cross-section has risen further, to 32. The sphere's plasmon needs ε₁ near −3.5 and a small ε₂.", "From 0.99 eV to 1.28 eV the crystal is hyperbolic: ε₁ is negative for one polarisation and positive for another, and in both larger in size than ε₂. The loss matters least at 1.12 eV, where ε is −12 + 9.0i along b and 12 + 8.0i nearly perpendicular to the ab plane. Its lower end is set by the negative ε₁, and just beyond it ε is −16 + 16i along b. Its upper end is set by the positive ε₁, and just beyond it ε is 13 + 13i perpendicular to the ab plane."]}, "run_times": {"this_property": ["r²SCAN single point with independent-particle optics (12 atoms, 256 k-points, 94 empty bands, k·p interpolation between the k-points): 52 min on 16 vCPUs (AMD EPYC)."]}}